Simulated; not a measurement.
{"formula": "CaGa2Se4", "space_group": "Fddd", "property": "point defect", "of": {"defect": "Si on Ga's site", "site": ["Ga", "32h", 0.1237, 0.2612, 0.7506]}, "method": {"name": "HSE06 supercell at one k-point, with the atoms held where r²SCAN left them after a search in PBEsol, and corrected for its size", "program": "VASP 6.6.1, with our DFT code for the band gap and the permittivities, and pydefect 0.10.1 for the correction"}, "notes": ["Charges from +1 to −1 were calculated, in a supercell of 56 atoms whose images lie 12.3 Å apart. There, at one mean-value k-point, away from Γ, VASP relaxed twelve defect structures with PBEsol, and then, with r²SCAN, the best at each charge that the defect held. A relaxation stops, often at its first step in the second functional, once it is predicted to gain under 4 meV more in the first or 8 meV in the second, and that gain is counted. One that runs out of steps may have up to 50 meV left. The size correction (after Kumagai and Oba) uses a static permittivity of 9.8 to 12.6 by axis. Of two sites it is on the one that is lowest at a charge of +1, by 0.01 eV in PBEsol. Its other charges were started only there, and on another site its levels may differ.", "Only the nearest neighbours are listed, so longer bonds may be left out.", "The remaining notes are on the crystal's structure and ground state.", "The gap in r²SCAN is typically 20 to 30% too narrow, by our tests."], "caution": "Some of these results are doubtful; see the notes after them.", "structure": {"origin_choice": 2, "cell": {"a": 12.737, "b": 21.107, "c": 21.213}, "sites": [["Ca", "8a", 0.125, 0.125, 0.125], ["Ca", "8b", 0.125, 0.125, 0.625], ["Ca", "16g", 0.125, 0.125, 0.3729], ["Ga", "32h", 0.0848, 0.3044, 0.2497], ["Ga", "32h", 0.1237, 0.2612, 0.7506], ["Se", "32h", 0.0021, 0.0932, 0.2486], ["Se", "32h", 0.016, 0.083, 0.7514], ["Se", "32h", -0.0016, 0.2502, 0.1631], ["Se", "32h", 0.0016, 0.2501, 0.6636]], "relaxed_in": "r²SCAN", "starting_structure": "a measured one from the Crystallography Open Database"}, "values": {"host_band_gap_eV": 3.03, "stable_charges": null, "transition_levels": [{"charges": "+1/-1", "above_valence_band_eV": null, "below_conduction_band_eV": null}]}, "ground_state": {"method": "r²SCAN", "program": "our DFT code", "energy_above_hull_meV_per_atom": 0, "magnetic_order": "none"}, "notes_on_the_results": {"notes": ["VASP then ran HSE06 on two of the defect's structures and on the perfect cell, with the atoms held. Those are the states that were stable in r²SCAN or might become so, and the hybrid hasn't tested any other charge. The valence-band top is the perfect cell's highest level, moved by r²SCAN's step from its k-point to the true top, and the gap of 3.0 eV is HSE06's by our DFT code.", "As the Fermi level rises through the gap, the defect's charge seems to go from +1 to −1. (+1/−1) isn't settled: at a charge of 0, the search for a trapped electron found only one that has at most a quarter of its orbital on any one atom, and whose depth this method can't give. Such a carrier can still be a small polaron that one atom shares with its neighbours. By r²SCAN or r²SCAN+rVV10, with the self-interaction taken out, most that we examined had over two thirds of their orbital on seven atoms. Whatever that state's energy, the charges +1 and −1 cross 2.58 eV above the valence-band top and 0.45 eV below the conduction-band bottom, so the donor level is at least that deep. The charge of −1 may not be stable at all, since the state at a charge of 0 may lie lower.", "Counting from the valence-band top, the study from r²SCAN's energies, in the same gap, has (+1/−1) unsettled at 2.50 eV.", "At a charge of +1, it has 4 Se at 2.27 to 2.31 Å, where Ga had 4 Se at 2.38 to 2.43 Å. At a charge of −1, it has 4 Se at 2.50 to 2.79 Å, where Ga had 4 Se at 2.38 to 2.43 Å, and lies 0.4 Å off the site.", "HSE06 often makes so wide a gap too narrow, by a few tenths of an eV or, in the widest, by over 2 eV, so levels may lie further from one edge or both than is given, and one just inside the true gap may be missed.", "The remaining notes are on the crystal's structure and ground state.", "An estimate puts this formula's other structure higher. It rests on a stored DFT result in our DFT code's r²SCAN+rVV10, shifted by a fit to the scale of our DFT code's r²SCAN. Only the shift depends on a structure that a learned potential relaxed."], "on_the_method": {"known_error": "Twenty donors' levels were 0.13 eV from measured ones on average, but the eight deeper than 0.1 eV were 0.3 off and the worst 1.2."}}, "run_times": {"this_property": ["Our DFT code, r²SCAN single point (56 atoms, 2×2×2 k-mesh): 39 s on 4 vCPUs (AMD EPYC).", "Our DFT code, HSE06 single point with band energies (56 atoms, 4 k-points, bands at 3 k-points): 15 min on 32 vCPUs (AMD EPYC).", "Our DFT code, r²SCAN single point with band energies (56 atoms, 3×3×3 k-mesh, bands at 4 k-points): 35 s on 16 vCPUs (AMD EPYC).", "Our DFT code, r²SCAN DFPT Γ-point phonons, permittivity and Born charges with their ground state (56 atoms, 16 k-points, further k-points of its own for the field's response): 9.6 min on 16 vCPUs (AMD EPYC).", "pydefect, finite-size charge corrections, 17 runs: 2 to 4 s each on 4 vCPUs, summing to 43 s.", "Its runs, timed or not, include those on the perfect crystal, and the semilocal search for the defect's structures."]}}